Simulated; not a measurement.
{"formula": "BaTiO3", "space_group": "P6_3/mmc", "property": "surface energy and band edges", "of": {"face": "(1 0 -1 0)", "termination": "half a plane of Ba2Ti2, with O at 0.18 Å beneath it as cut"}, "method": {"name": "r²SCAN on a slab, with HSE06 for the band edges that are marked so", "program": "dft", "known_error": "In our tests on ten faces, ionisation energies were on average 0.4 eV off in HSE06 and 0.8 in r²SCAN, and up to 1.1 and 1.7 too low (MgO), and seven faces' affinities 0.3 and 0.4 eV off on average, and up to 0.9 and 1.2; the surface energy is untested."}, "notes": ["The band edges are the crystal's own, and leave out the face's states in the gap.", "The cut leaves half of one plane on each side, and a face that ends in a whole plane can have very different values.", "The cut breaks 25.0 Ba–O (2.81 to 2.88 Å) and 7.5 Ti–O (1.99 Å) bonds per nm², for the two new faces together.", "The slab is bare and stoichiometric. A learned potential (PET-OMat) chose its cut and starting positions, from which r²SCAN relaxed it, with its middle held. A reconstruction may have been missed.", "The remaining notes are on the crystal's structure and ground state.", "The crystal lies 8 meV per atom above another structure of this formula, a measured one (COD 9016624) in space group R3m.", "A real form can lie above another if it is made at high pressure or temperature. DFT can also misrank two forms, as r²SCAN puts rutile above anatase, and hcp Co above bcc.", "The gap in r²SCAN is typically 20 to 30% too narrow, by our tests."], "caution": "Some of these results are doubtful; see the notes after them.", "structure": {"cell": {"a": 5.727, "c": 13.954}, "sites": [["Ba", "2b", 0, 0, 0.25], ["Ba", "4f", "1/3", "2/3", 0.097], ["Ti", "2a", 0, 0, 0], ["Ti", "4f", "1/3", "2/3", 0.6537], ["O", "6h", 0.5179, 0.0358, 0.25], ["O", "12k", 0.1652, 0.3304, 0.5806]], "relaxed_in": "r²SCAN", "starting_structure": "a measured one from the Crystallography Open Database", "slab": {"atoms": 150, "thickness_A": 24.8, "surface_cell": {"a": 5.73, "b": 13.95, "gamma": 90.0}}}, "values": {"surface_energy_J_per_m2": 1.44, "ionisation_energy_eV": 3.53, "electron_affinity_eV": 1.3, "ionisation_energy_hse06_eV": 4.2, "electron_affinity_hse06_eV": 0.89, "gap_at_face_eV": 1.27, "empty_surface_states_below_conduction_bottom_eV": 0.97, "tensile_surface_stress_averaged_over_directions_N_per_m": -1.3, "outer_atoms_move_out_from_slab_middle_A": {"Ba": -0.08, "Ti": -0.28}}, "measured": ["Measured on BaTiO3 (P4mm): electron affinity 3.82 eV."], "ground_state": {"method": "r²SCAN", "program": "dft", "energy_above_hull_meV_per_atom": 8, "magnetic_order": "none"}, "notes_on_the_results": {"notes": ["The surface stress isn't converged with thickness: a thinner slab gives -1.1 N/m.", "Another cut of this face gives 1.26 J/m²."]}, "run_times": {"this_property": ["The learned potential PET-OMat, first guess at the structure, which DFT may not use (30 atoms): 10 s on 4 vCPUs (Intel Xeon).", "The learned potential PET-OMat, screening and relaxations of candidate slabs, 7 runs: from 14 s (at most 128 atoms) to 6.7 min (at most 200 atoms, 5 faces) on 16 vCPUs, summing to 23 min.", "r²SCAN single point, 25 runs: from 16 s (90 atoms, 3 k-points, cell with vacuum) to 15 min (150 atoms, 40 k-points, cell with vacuum) on 16 vCPUs (AMD EPYC), summing to 92 min.", "r²SCAN single point, 4 runs (30 atoms): from 17 s (40 k-points) to 35 s (48 k-points) on 4 vCPUs (AMD EPYC), summing to 1.8 min.", "r²SCAN single point, 2 runs (270 atoms, 18 k-points, cell with vacuum): 17 to 21 min each on 32 vCPUs (Intel Xeon).", "r²SCAN relaxation in a fixed cell, 8 runs (cell with vacuum): from 28 s (90 atoms, 6 k-points, 6 steps) to 3.0 min (150 atoms, 6 k-points, 10 steps) on 16 vCPUs (AMD EPYC), summing to 12 min.", "r²SCAN single point with band energies, 4 runs (150 atoms, 8 k-points, bands at 18 k-points, cell with vacuum): 2.7 to 5.3 min each on 16 vCPUs (AMD EPYC), summing to 16 min.", "r²SCAN single point with band energies (30 atoms, 32 k-points, bands at 1 k-point): 17 s on 4 vCPUs (AMD EPYC).", "HSE06 single point (30 atoms, 32 k-points): 21 s on 16 vCPUs (AMD EPYC).", "HSE06 single point, 4 runs (90 atoms, 3 k-points, cell with vacuum): 2.0 to 3.2 min each on 16 vCPUs (AMD EPYC), summing to 9.8 min.", "Together these used 61 vCPU-hours.", "These runs were for 9 cuts of its faces together."]}}